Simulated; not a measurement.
{"formula": "YAgTe2", "space_group": "P-42_1m", "property": "point defect", "of": {"defect": "Ag vacancy"}, "method": {"name": "HSE06 supercell at one k-point, with the atoms held where r²SCAN+rVV10 left them after a search in PBEsol, and corrected for its size", "program": "VASP 6.6.1, with our DFT code for the band gap and the permittivities, and pydefect 0.10.1 for the correction", "known_error": "This sort of defect wasn't checked systematically, but donors' levels deeper than 0.1 eV were 0.3 eV from measured ones on average, and anion vacancies' 0.5 eV."}, "notes": ["Charges from +1 to −1 were calculated, in a supercell of 48 atoms whose images lie 10.1 Å apart. There, at one mean-value k-point, away from Γ, VASP relaxed six defect structures with PBEsol, and then, with r²SCAN+rVV10, the best at each charge that the defect held. A relaxation stops, often at its first step in the second functional, once it is predicted to gain under 4 meV more in the first or 8 meV in the second, and that gain is counted. One that runs out of steps may have up to 50 meV left. The size correction (after Kumagai and Oba) uses a static permittivity of 16.3 to 17.8 by axis.", "A shallow level's depth isn't the hybrid's own, since the model takes its mass and permittivity from the study in r²SCAN.", "The remaining notes are on the crystal's structure and ground state.", "r²SCAN+rVV10 puts Cu's and Ag's filled d levels too high, so such a compound's gap is typically 0.6 to 1.1 eV too narrow, and can close."], "caution": "Some of these results are doubtful; see the notes after them.", "structure": {"cell": {"a": 7.114, "c": 4.633}, "sites": [["Ag", "2a", 0, 0, 0], ["Y", "2c", 0, 0.5, 0.2001], ["Te", "4e", 0.2026, 0.7026, 0.7129]], "relaxed_in": "r²SCAN+rVV10", "starting_structure": "a calculated one from the Materials Project"}, "values": {"host_band_gap_eV": 1.45, "stable_charges": [0, -1], "transition_levels": [{"charges": "0/-1", "above_valence_band_eV": 0.02, "below_conduction_band_eV": 1.43, "kind": "shallow acceptor"}]}, "ground_state": {"method": "r²SCAN+rVV10", "program": "our DFT code", "energy_above_hull_meV_per_atom": 2, "magnetic_order": "none"}, "notes_on_the_results": {"notes": ["VASP then ran HSE06 on two of the defect's structures and on the perfect cell, with the atoms held. Those are the states that were stable in r²SCAN or might become so, and the hybrid hasn't tested any other charge. The valence-band top is the perfect cell's highest level, moved by r²SCAN's step from its k-point to the true top, and the gap of 1.4 eV is HSE06's by our DFT code. These values leave out spin–orbit coupling, which narrows the ground state's gap by 0.03 eV.", "As the Fermi level rises through the gap, the defect's charge goes from 0 to −1. (0/−1) is shallow: no deeper state of its hole was found, and a hydrogen-like model with a calculated band mass of 0.42 free-electron masses binds it by roughly 0.019 eV. No positive state was found to be stable in the gap.", "Counting from the valence-band top, the study from r²SCAN+rVV10's energies, in the same gap, has (0/−1) shallow, about 0.019 eV from the valence-band top by a hydrogen-like model.", "At a charge of −1, its 4 nearest Te (at first 2.88 Å away) move by under 0.05 Å on average.", "In HSE06 some of the charge is in a band at a charge of 0, so that state is left out.", "These further numbers aren't settled. A state at a charge of 0 isn't counted, since some of the charge is in a band. If it is counted, then by HSE06's own states, at 0 and −1, (0/−1) lies 0.11 eV inside the valence band. The energy of so spread a hole depends on the cell. At its one k-point, the perfect crystal's highest filled level lies 0.32 eV below the valence-band top, and the hole gains up to 0.09 eV by exchange with itself.", "The remaining notes are on the crystal's structure and ground state.", "Only estimates put some other structures of this formula higher, so one may still be lower. They rest on stored DFT results in our DFT code's r²SCAN, shifted by a fit to the scale of our DFT code's r²SCAN+rVV10. Only the shift depends on structures that a learned potential relaxed."]}, "run_times": {"this_property": ["Our DFT code, r²SCAN single point, 2 runs (8 atoms): 10 s (48 k-points) and 25 s (160 k-points) on 4 vCPUs.", "Our DFT code, r²SCAN single point with band energies, 5 runs (8 atoms): from 9 s (48 k-points, bands at 6 k-points) to 16 s (48 k-points, bands at 46 k-points) on 4 vCPUs, summing to 64 s.", "Our DFT code, HSE06 single point with band energies (8 atoms, 64 k-points, bands at 2 k-points): 65 s on 16 vCPUs (AMD EPYC).", "Our DFT code, r²SCAN DFPT Γ-point phonons, permittivity and Born charges with their ground state (8 atoms, 90 k-points, further k-points of its own for the field's response): 65 s on 16 vCPUs (AMD EPYC).", "pydefect, finite-size charge corrections, 6 runs: 2 to 3 s each on 4 vCPUs (AMD EPYC), summing to 13 s.", "Its runs, timed or not, include those on the perfect crystal, and the semilocal search for the defect's structures."]}}